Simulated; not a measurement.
{"series": "Core levels after adsorption of water and the alcohols, ROH, on hydroxylated wurtzite ZnO(0001), with 5.6 bridging OH per nm²", "what_changes": "the group R", "about": "These values are gathered from the members' own records, and the series may have further members that aren't given here. A pair of members is compared in the methods that have both. The methods disagree on it if two put it in opposite orders, each by more than any stated margin, and it's otherwise too close to tell if one is within that margin. Signs are counted likewise. A percentage is null where the mean size is within the margin. Agreement between methods doesn't show that they're right.", "quantities": [{"quantity": "O 1s binding energy from the clean face's vacuum level, in eV", "methods_and_checks": ["Plane-wave PAW DFT in VASP 6.6.1, as the difference of total energies with and without a core hole, corrected on a surface for the hole's periodic images. Each functional takes the same structure, which r²SCAN+rVV10 in our DFT code relaxed, mostly from a learned potential's proposal. Each element's binding energies are tied to one measured line, so the functionals' agreement on their size shows little, and it's their changes between members that test them. The runs have a frozen core, and on our test molecules r²SCAN's 2p shifts of Al, Si, P and S were on average 6 to 7% larger than all-electron PySCF's, by up to 0.6 eV, and some metals' were off by as large a share or more. A small shift whose initial- and final-state parts nearly cancel can be off by a larger one. A member with unlike atoms of an element gives the sort that its note names. Unless the quantity names an element, that atom can be of another element from one member to the next, as the one that binds comes first. Outside metals each face has its own zero, its vacuum level, so a change of binding energy between faces includes that of their potentials, and spectra wouldn't show it as it stands. Members can differ in their site and coverage, and their own records have the known errors."], "members": [{"member": "H2O", "note": "1s of O in H2O, bonded to 2 H, and to Zn of the surface; its own record has a doubt", "r²SCAN": 535.4, "HSE06": 535.38, "PBEsol": 535.38}, {"member": "MeOH", "note": "1s of O in MeOH, bonded to H and C, and to Zn of the surface; its own record has a doubt", "r²SCAN": 536.01, "HSE06": 536.02, "PBEsol": 536.03}, {"member": "EtOH", "note": "1s of O in EtOH, bonded to H and C, and to Zn of the surface; its own record has a doubt", "r²SCAN": 535.54, "HSE06": 535.5, "PBEsol": 535.63}, {"member": "iPrOH", "note": "1s of O in iPrOH, bonded to H and C, and to Zn of the surface; its own record has a doubt", "r²SCAN": 535.31, "HSE06": 535.28, "PBEsol": 535.35}], "agreement": {"margin": 0.1, "all methods": {"on_each_member's_sign": {"agree": 4, "disagree": 0}, "on_each_pair's_order": {"agree": 5, "disagree": 0, "too_close_to_tell": 1}}, "HSE06 against r²SCAN": {"on_each_member's_sign": {"agree": 4, "disagree": 0}, "on_each_pair's_order": {"agree": 5, "disagree": 0, "too_close_to_tell": 1}, "mean_difference": -0.02, "mean_absolute_difference_as_percent_of_the_mean_size": 0.0, "mean_absolute_difference_in_changes_between_members_as_percent_of_their_mean_size": 7.1}, "PBEsol against r²SCAN": {"on_each_member's_sign": {"agree": 4, "disagree": 0}, "on_each_pair's_order": {"agree": 5, "disagree": 0, "too_close_to_tell": 1}, "mean_difference": 0.0325, "mean_absolute_difference_as_percent_of_the_mean_size": 0.0, "mean_absolute_difference_in_changes_between_members_as_percent_of_their_mean_size": 15.6}}}, {"quantity": "shift of the named atom's line from the free molecule's, in eV", "methods_and_checks": ["Plane-wave PAW DFT in VASP 6.6.1, as the difference of total energies with and without a core hole, corrected on a surface for the hole's periodic images. Each functional takes the same structure, which r²SCAN+rVV10 in our DFT code relaxed, mostly from a learned potential's proposal. Each element's binding energies are tied to one measured line, so the functionals' agreement on their size shows little, and it's their changes between members that test them. The runs have a frozen core, and on our test molecules r²SCAN's 2p shifts of Al, Si, P and S were on average 6 to 7% larger than all-electron PySCF's, by up to 0.6 eV, and some metals' were off by as large a share or more. A small shift whose initial- and final-state parts nearly cancel can be off by a larger one. A member with unlike atoms of an element gives the sort that its note names. Unless the quantity names an element, that atom can be of another element from one member to the next, as the one that binds comes first. Outside metals each face has its own zero, its vacuum level, so a change of binding energy between faces includes that of their potentials, and spectra wouldn't show it as it stands. Members can differ in their site and coverage, and their own records have the known errors."], "members": [{"member": "H2O", "note": "1s of O in H2O, bonded to 2 H, and to Zn of the surface; counted from free H2O's O bonded to 2 H; its own record has a doubt", "r²SCAN": -4.5, "HSE06": -4.52, "PBEsol": -4.52}, {"member": "MeOH", "note": "1s of O in MeOH, bonded to H and C, and to Zn of the surface; counted from free MeOH's O bonded to H and C; its own record has a doubt", "r²SCAN": -3.09, "HSE06": -3.08, "PBEsol": -3.15}, {"member": "EtOH", "note": "1s of O in EtOH, bonded to H and C, and to Zn of the surface; counted from free EtOH's O bonded to H and C; its own record has a doubt", "r²SCAN": -3.22, "HSE06": -3.26, "PBEsol": -3.2}, {"member": "iPrOH", "note": "1s of O in iPrOH, bonded to H and C, and to Zn of the surface; counted from free iPrOH's O bonded to H and C; its own record has a doubt", "r²SCAN": -3.19, "HSE06": -3.21, "PBEsol": -3.21}], "agreement": {"margin": 0.1, "all methods": {"on_each_member's_sign": {"agree": 4, "disagree": 0}, "on_each_pair's_order": {"agree": 3, "disagree": 0, "too_close_to_tell": 3}}, "HSE06 against r²SCAN": {"on_each_member's_sign": {"agree": 4, "disagree": 0}, "on_each_pair's_order": {"agree": 4, "disagree": 0, "too_close_to_tell": 2}, "mean_difference": -0.0175, "mean_absolute_difference_as_percent_of_the_mean_size": 0.6, "mean_absolute_difference_in_changes_between_members_as_percent_of_their_mean_size": 3.5}, "PBEsol against r²SCAN": {"on_each_member's_sign": {"agree": 4, "disagree": 0}, "on_each_pair's_order": {"agree": 3, "disagree": 0, "too_close_to_tell": 3}, "mean_difference": -0.02, "mean_absolute_difference_as_percent_of_the_mean_size": 0.9, "mean_absolute_difference_in_changes_between_members_as_percent_of_their_mean_size": 5.6}}}, {"quantity": "shift from the substrate's own line, of a surface atom that the species has changed, in eV", "methods_and_checks": ["Plane-wave PAW DFT in VASP 6.6.1, as the difference of total energies with and without a core hole, corrected on a surface for the hole's periodic images. Each functional takes the same structure, which r²SCAN+rVV10 in our DFT code relaxed, mostly from a learned potential's proposal. Each element's binding energies are tied to one measured line, so the functionals' agreement on their size shows little, and it's their changes between members that test them. The runs have a frozen core, and on our test molecules r²SCAN's 2p shifts of Al, Si, P and S were on average 6 to 7% larger than all-electron PySCF's, by up to 0.6 eV, and some metals' were off by as large a share or more. A small shift whose initial- and final-state parts nearly cancel can be off by a larger one. A member with unlike atoms of an element gives the sort that its note names. Unless the quantity names an element, that atom can be of another element from one member to the next, as the one that binds comes first. Outside metals each face has its own zero, its vacuum level, so a change of binding energy between faces includes that of their potentials, and spectra wouldn't show it as it stands. Members can differ in their site and coverage, and their own records have the known errors."], "members": [{"member": "H2O", "note": "2p3/2 of surface Zn bonded to 3 O, and to O of the species; its own record has a doubt. Its polar slab has a field that, by a PBEsol test of one ending, lowers the top's lines against the substrate's own by roughly 0.2 eV, which can be most of a shift.", "r²SCAN": 0.37, "HSE06": 0.44, "PBEsol": 0.31}, {"member": "MeOH", "note": "2p3/2 of surface Zn bonded to 3 O, and to O of the species; its own record has a doubt. Its polar slab has a field that, by a PBEsol test of one ending, lowers the top's lines against the substrate's own by roughly 0.2 eV, which can be most of a shift.", "r²SCAN": 0.58, "HSE06": 0.67, "PBEsol": 0.5}, {"member": "EtOH", "note": "2p3/2 of surface Zn bonded to 3 O, and to O of the species; its own record has a doubt. Its polar slab has a field that, by a PBEsol test of one ending, lowers the top's lines against the substrate's own by roughly 0.2 eV, which can be most of a shift.", "r²SCAN": 0.46, "HSE06": 0.52, "PBEsol": 0.4}, {"member": "iPrOH", "note": "2p3/2 of surface Zn bonded to 3 O, and to O of the species; its own record has a doubt. Its polar slab has a field that, by a PBEsol test of one ending, lowers the top's lines against the substrate's own by roughly 0.2 eV, which can be most of a shift.", "r²SCAN": 0.13, "HSE06": 0.2, "PBEsol": 0.1}], "agreement": {"margin": 0.1, "all methods": {"on_each_member's_sign": {"agree": 3, "disagree": 0, "too_close_to_tell": 1}, "on_each_pair's_order": {"agree": 4, "disagree": 0, "too_close_to_tell": 2}}, "HSE06 against r²SCAN": {"on_each_member's_sign": {"agree": 4, "disagree": 0}, "on_each_pair's_order": {"agree": 5, "disagree": 0, "too_close_to_tell": 1}, "mean_difference": 0.0725, "mean_absolute_difference_as_percent_of_the_mean_size": 18.8, "mean_absolute_difference_in_changes_between_members_as_percent_of_their_mean_size": 6.3}, "PBEsol against r²SCAN": {"on_each_member's_sign": {"agree": 3, "disagree": 0, "too_close_to_tell": 1}, "on_each_pair's_order": {"agree": 4, "disagree": 0, "too_close_to_tell": 2}, "mean_difference": -0.0575, "mean_absolute_difference_as_percent_of_the_mean_size": 14.9, "mean_absolute_difference_in_changes_between_members_as_percent_of_their_mean_size": 10.4}}}, {"quantity": "C 1s binding energy from the clean face's vacuum level, in eV", "methods_and_checks": ["Plane-wave PAW DFT in VASP 6.6.1, as the difference of total energies with and without a core hole, corrected on a surface for the hole's periodic images. Each functional takes the same structure, which r²SCAN+rVV10 in our DFT code relaxed, mostly from a learned potential's proposal. Each element's binding energies are tied to one measured line, so the functionals' agreement on their size shows little, and it's their changes between members that test them. The runs have a frozen core, and on our test molecules r²SCAN's 2p shifts of Al, Si, P and S were on average 6 to 7% larger than all-electron PySCF's, by up to 0.6 eV, and some metals' were off by as large a share or more. A small shift whose initial- and final-state parts nearly cancel can be off by a larger one. A member with unlike atoms of an element gives the sort that its note names. Unless the quantity names an element, that atom can be of another element from one member to the next, as the one that binds comes first. Outside metals each face has its own zero, its vacuum level, so a change of binding energy between faces includes that of their potentials, and spectra wouldn't show it as it stands. Members can differ in their site and coverage, and their own records have the known errors."], "members": [{"member": "MeOH", "note": "1s of C in MeOH, bonded to 3 H and O; its own record has a doubt", "r²SCAN": 290.26, "HSE06": 290.34, "PBEsol": 290.12}, {"member": "EtOH", "note": "1s of C in EtOH, bonded to 2 H, O and C; its own record has a doubt", "r²SCAN": 290.07, "HSE06": 290.12, "PBEsol": 290.02}, {"member": "iPrOH", "note": "1s of C in iPrOH, bonded to H, O and 2 C; its own record has a doubt", "r²SCAN": 290.09, "HSE06": 290.17, "PBEsol": 290.05}], "agreement": {"margin": 0.1, "all methods": {"on_each_member's_sign": {"agree": 3, "disagree": 0}, "on_each_pair's_order": {"agree": 0, "disagree": 0, "too_close_to_tell": 3}}, "HSE06 against r²SCAN": {"on_each_member's_sign": {"agree": 3, "disagree": 0}, "on_each_pair's_order": {"agree": 2, "disagree": 0, "too_close_to_tell": 1}, "mean_difference": 0.07, "mean_absolute_difference_as_percent_of_the_mean_size": 0.0, "mean_absolute_difference_in_changes_between_members_as_percent_of_their_mean_size": 15.8}, "PBEsol against r²SCAN": {"on_each_member's_sign": {"agree": 3, "disagree": 0}, "on_each_pair's_order": {"agree": 0, "disagree": 0, "too_close_to_tell": 3}, "mean_difference": -0.0767, "mean_absolute_difference_as_percent_of_the_mean_size": 0.0, "mean_absolute_difference_in_changes_between_members_as_percent_of_their_mean_size": 52.6}}}]}